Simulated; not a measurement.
{"series": "Capture at the levels of v_O–v_Si in α-quartz SiO₂", "what_changes": "the charge", "about": "These values are gathered from the members' own records, and the series may have further members that aren't given here. A pair of members is compared in the methods that have both. The methods disagree on it if two put it in opposite orders, each by more than any stated margin, and it's otherwise too close to tell if one is within that margin. Signs are counted likewise. A percentage is null where the mean size is within the margin. Agreement between methods doesn't show that they're right.", "quantities": [{"quantity": "the level above the valence band, in eV", "methods_and_checks": ["DFT, in supercells of 120 to 224 sites, with the screened hybrid HSE06, r²SCAN with 1/ε∞ of exact exchange (DD-r²SCAN), the middle-range hybrid HISS and plain r²SCAN. Each has its own band edges and its own curves, along the line between the two charges' minima. A small v is a vacancy. HSE06's levels passed their lab check, missing 55 measured ones, mostly in Si, Ge and GaN, by 0.13 eV on average (10% of the gap), while HISS's and r²SCAN's failed it. HSE06's differences within a host missed by 0.14 eV, nearly their own mean size, its only three in oxides were about 0.4 eV too shallow, and no gate oxide or silicon nitride was checked."], "members": [{"member": "(+1/0)", "note": "+1 is never the stable charge. Its own record has further notes.", "HSE06": 1.23, "DD-r²SCAN": 2.82, "HISS": 1.77, "r²SCAN": 0.43}, {"member": "(0/-1)", "note": "Its own record has further notes.", "HSE06": 3.8, "r²SCAN": 2.6}], "agreement": {"margin": 0.03, "all methods": {"on_each_member's_sign": {"agree": 2, "disagree": 0}, "on_each_pair's_order": {"disagree": 0}}, "r²SCAN against HSE06": {"on_each_member's_sign": {"agree": 2, "disagree": 0}, "on_each_pair's_order": {"disagree": 0}, "mean_absolute_difference_as_percent_of_the_mean_size": 39.8, "mean_absolute_difference_in_changes_between_members_as_percent_of_their_mean_size": 15.6}}}, {"quantity": "the mean of the two charges' relaxation energies, in eV", "methods_and_checks": ["DFT, in supercells of 120 to 224 sites, with the screened hybrid HSE06, r²SCAN with 1/ε∞ of exact exchange (DD-r²SCAN), the middle-range hybrid HISS and plain r²SCAN. Each has its own band edges and its own curves, along the line between the two charges' minima. A small v is a vacancy. These missed their lab check: 20 in HSE06, mostly in GaN, were too large by 0.17 eV on average (53% of their mean), as an offset and not a factor, though changes within a host were good to 28%."], "members": [{"member": "(+1/0)", "note": "+1 is never the stable charge. Its own record has further notes. HSE06's and r²SCAN's rest on an extended curve.", "HSE06": 1.9, "DD-r²SCAN": 2.18, "HISS": 2.1, "r²SCAN": 1.57}, {"member": "(0/-1)", "note": "Its own record has further notes.", "HSE06": 3.7, "r²SCAN": 3.22}], "agreement": {"margin": 0.03, "all methods": {"on_each_member's_sign": {"agree": 2, "disagree": 0}, "on_each_pair's_order": {"disagree": 0}}, "r²SCAN against HSE06": {"on_each_member's_sign": {"agree": 2, "disagree": 0}, "on_each_pair's_order": {"disagree": 0}, "mean_difference": -0.405, "mean_absolute_difference_as_percent_of_the_mean_size": 14.5, "mean_absolute_difference_in_changes_between_members_as_percent_of_their_mean_size": 8.3}}}, {"quantity": "the classical barrier to capturing an electron, in eV, where the level is in the gap and the curves give one under 2.5", "methods_and_checks": ["DFT, in supercells of 120 to 224 sites, with the screened hybrid HSE06, r²SCAN with 1/ε∞ of exact exchange (DD-r²SCAN), the middle-range hybrid HISS and plain r²SCAN. Each has its own band edges and its own curves, along the line between the two charges' minima. A small v is a vacancy. These missed their lab check: half of 16 in HSE06 were 0.12 to 2.3 eV where the measured activation energy is under 0.09, so a high one doesn't show that the real capture is slow."], "members": [{"member": "(+1/0)", "note": "+1 is never the stable charge. Its own record has further notes. HSE06's is over 2.5."}, {"member": "(0/-1)", "note": "Its own record has further notes. HSE06's and r²SCAN's rest on an extended curve.", "HSE06": 0.01, "r²SCAN": 0.0}]}, {"quantity": "the classical barrier to capturing a hole, in eV, where the level is in the gap and the curves give one under 2.5", "methods_and_checks": ["DFT, in supercells of 120 to 224 sites, with the screened hybrid HSE06, r²SCAN with 1/ε∞ of exact exchange (DD-r²SCAN), the middle-range hybrid HISS and plain r²SCAN. Each has its own band edges and its own curves, along the line between the two charges' minima. A small v is a vacancy. These missed their lab check: half of 16 in HSE06 were 0.12 to 2.3 eV where the measured activation energy is under 0.09, so a high one doesn't show that the real capture is slow."], "members": [{"member": "(+1/0)", "note": "+1 is never the stable charge. Its own record has further notes. HSE06's, DD-r²SCAN's and r²SCAN's rest on an extended curve.", "HSE06": 0.04, "DD-r²SCAN": 0.09, "HISS": 0.01}, {"member": "(0/-1)", "note": "Its own record has further notes.", "r²SCAN": 0.03}]}]}